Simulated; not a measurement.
{"formula": "CsAuF6", "space_group": "R-3", "property": "band gap", "method": {"name": "HSE06, without phonons or spin–orbit coupling, but for the values that name the coupling", "program": "dft", "known_error": "In our one test on a compound with trivalent Cu, Ag or Au, the mixed-valent AgO, HSE06's gap was a few tenths of an eV narrower than the measured one, though it often overstates other metals' gaps between d levels."}, "notes": ["If this gap lies between the filled and the empty d levels of Au, excitations within that shell can absorb light far below it.", "The change that spin–orbit coupling makes to the gap is from HSE06 made self-consistent with it.", "Coordinates of k are in the reciprocal axes of the conventional cell."], "values": {"band_gap_eV": 4.59, "gap_type": "direct", "valence_top_at": "zone-boundary point k = (0.5, 0.5, 0)", "conduction_bottom_at": "zone-boundary point k = (0.5, 0.5, 0)", "least_direct_gap_eV": 4.59, "band_gap_with_spin_orbit_eV": 4.45, "gap_type_with_spin_orbit": "indirect", "least_direct_gap_with_spin_orbit_eV": 4.54}, "structure": {"cell": {"a": 7.864, "c": 7.968}, "sites": [["Cs", "3a", 0, 0, 0], ["Au", "3b", 0, 0, 0.5], ["F", "18f", 0.0496, 0.2165, 0.6411]], "relaxed_in": "r²SCAN", "starting_structure": "a calculated one from the Materials Cloud three-dimensional crystals database, as copied in the data set Massive Atomic Diversity"}, "ground_state": {"method": "r²SCAN", "program": "dft", "energy_above_hull_meV_per_atom": 0, "band_gap_eV": 2.94, "band_gap_with_spin_orbit_eV": 2.81, "magnetic_order": "none"}, "notes_on_the_results": {"notes": ["In hindsight, the test on AgO probably shows no error of HSE06's."]}, "run_times": {"this_property": ["HSE06 single point with band energies, 2 runs (8 atoms): 11 s (81 k-points, bands at 3 k-points) and 11 s (54 k-points, bands at 1 k-point) on 16 vCPUs (AMD EPYC).", "HSE06+SOC single point with band energies (8 atoms, 54 k-points, bands at 1 k-point): 68 s on 16 vCPUs (AMD EPYC).", "Together these used 24 vCPU-minutes."]}}